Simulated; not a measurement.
{"formula": "Sr5Au2Zn", "space_group": "I4/mcm", "property": "magnetic ground state among collinear orders", "method": {"name": "r²SCAN", "program": "dft", "known_error": "On metals with no moment on V to Ni or in an f shell in our tests, it told rightly whether a magnet has a net moment or is an antiferromagnet in 4 of 7, gave moments to 7 of 18 that have no magnetic order, and made weak magnets' moments several times too large. Its competing phases and elements may have used any of our builds. Put on one zero, their energies agreed within 0.13 meV per atom in nine of ten, but about one magnetic run in fifty ended in another state."}, "notes": ["The moments are spins alone, and a site's is that within a sphere whose radius is about 0.4 of its atom's shortest bond.", "The values with spin–orbit coupling rest on a further run, with no atom moved and the spins started along c. All the others leave it out."], "caution": "Some of these results are doubtful; see the notes after them.", "structure": {"cell": {"a": 8.42, "c": 15.567}, "sites": [["Sr", "4c", 0, 0, 0], ["Sr", "16l", 0.1681, 0.6681, 0.1404], ["Au", "8h", 0.3728, 0.8728, 0], ["Zn", "4a", 0, 0, 0.25]], "relaxed_in": "r²SCAN", "starting_structure": "a calculated one from the Alexandria database"}, "values": {"magnetic_order": "ferromagnetic", "kind_of_order_is_decided_in_this_method": true, "net_moment_μB_per_formula_unit": 0.07, "magnetisation_T": 0.003, "site_moments_μB": {"Zn": 0.21}, "spin_polarisation_at_fermi_level_percent": -10, "with_spin_orbit": {"sizes_of_spin_moments_μB": {"Zn": 0.23}, "net_spin_moment_μB_per_formula_unit": 0.13}, "without_it_on_the_same_k_points": {"sizes_of_spin_moments_μB": {"Zn": 0.22}, "net_spin_moment_μB_per_formula_unit": 0.07}, "list_of_orders": [{"order": "parallel spins", "energy_meV_per_magnetic_atom": 0}, {"order": "no moments", "energy_meV_per_magnetic_atom": 8.5}]}, "ground_state": {"method": "r²SCAN", "program": "dft", "energy_above_hull_meV_per_atom": 7}, "notes_on_the_results": {"notes": ["By their coarse meshes of k-points, the list's energies can be several meV off.", "The polarisation is averaged over about 0.1 eV, and is negative since it favours the minority spin.", "DFT often gives a metal weak moments that the real one lacks, so this one's may not be real.", "This is the lowest state found from nine collinear starts. The list's distances and energies, per Zn, are from rougher runs with fewer k-points, on the structure relaxed from parallel spins. With the full k-points, and relaxed only where that promised a gain, the best other state lies 17.5 meV per Zn higher."]}}